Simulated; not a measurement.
{"formula": "Li4Co3MnO8", "space_group": "P-1", "property": "refractive index and optical absorption", "method": {"name": "r²SCAN+U by independent particles, moved to HSE06's gap, without excitons, local fields, phonons or spin–orbit coupling", "program": "dft", "known_error": "In our test on pyrite, in which so large a shift was set by d levels, this method put the edge of absorption over 1 eV too high."}, "notes": ["The onsets share the error of HSE06's gap. In our tests on 44 magnetic insulators of 3d metals, HSE06 missed the measured gap, mostly an edge of absorption, by 0.7 eV on average, and was usually too wide.", "The remaining notes are on the crystal's structure and ground state.", "In our tests on oxides, the gap in r²SCAN with a U missed measured ones by 0.5 eV on average, and was about as often too wide as too narrow.", "r²SCAN+U can choose the wrong magnetic order, or give one to a crystal that really has none."], "caution": "Some of these results are doubtful; see the notes after them.", "structure": {"cell": {"a": 2.849, "b": 4.904, "c": 9.588, "alpha": 79.77, "beta": 88.59, "gamma": 88.79}, "sites": [["Li", "2i", -0.0148, 0.2471, 0.2486], ["Li", "2i", 0.4819, 0.7493, 0.2432], ["Co", "1a", 0, 0, 0], ["Co", "1e", 0.5, 0.5, 0], ["Co", "1f", 0.5, 0, 0.5], ["Mn", "1g", 0, 0.5, 0.5], ["O", "2i", -0.0108, 0.6295, 0.1074], ["O", "2i", 0.0113, 0.8769, 0.3894], ["O", "2i", 0.4534, 0.3612, 0.3804], ["O", "2i", 0.5096, 0.8714, 0.8927]], "relaxed_in": "r²SCAN+U (U = 2.3 eV on Co and 1.7 eV on Mn)", "starting_structure": "a calculated one from the Materials Project"}, "values": {"refractive_index_at_long_wavelengths": 2.17, "electronic_permittivity": 4.72, "refractive_index_at_589_nm": 2.25, "refractive_index_at_589_nm_by_polarisation": {"nearly perpendicular to the ab plane": 2.1, "at 36° from b": 2.3, "at 38° from a": 2.34}, "birefringence_at_long_wavelengths": 0.209, "birefringence_at_589_nm": 0.237, "abbe_number": 19, "onset_of_direct_absorption_at_1_per_μm_eV": 3.01, "onset_above_band_gap_eV": 0.19, "onset_of_direct_absorption_at_10_per_μm_eV": 4.64, "direct_absorption_at_589_nm_per_μm": 0, "efficiency_of_an_ideal_solar_cell_0.5_μm_thick_by_direct_absorption_percent": 3.9}, "ground_state": {"method": "r²SCAN+U", "program": "dft", "energy_above_hull_meV_per_atom": 35, "magnetic_order": "antiferromagnetic"}, "notes_on_the_results": {"notes": ["The shift to HSE06's gap, of 1.51 eV, is probably set by d or f levels. It would then be false for the other transitions, and this spectrum far from the real one.", "Every transition is moved up by 1.51 eV, which makes the least direct gap 2.96 eV, as in HSE06. The band gap in HSE06 is 2.82 eV, and without phonons nothing is absorbed between the two. The calculated cell, of 32 atoms, is nearly 8 copies of a smaller one, whose bands it folds together, so the least direct gap here may be an indirect gap of that smaller cell.", "The transition across r²SCAN+U's least direct gap is forbidden or nearly so: its Kane energy 2|p|²/m is under 0.01 eV. The first transition at that point whose mean Kane energy is 1 eV or more lies 2.09 eV higher.", "Some polarisation reaches 1 per μm at 2.98 eV, and at 3.52 eV all of them do, a spread of 0.55 eV. The first polarisation lies at 16° from a and the last nearly perpendicular to the ab plane, 76° apart.", "Up to 10 eV, the mean ε₂, smoothed by 0.1 eV, has peaks of 0.47 at 3.6 eV, 7.1 at 6.0 eV and 6.1 at 7.3 eV.", "Sunlight (AM1.5G) offers 3.0 mA/cm² above the band gap of 2.82 eV, of which a film 500 nm thick on a mirror, with no reflection at its front, absorbs 1.7 by direct transitions. With only the radiative loss of a perfect absorber with that gap, a film's efficiency would be 3.9%. That is as uncertain as the absorption near the edge.", "The shift exceeds the gap that it corrects, so the strength of the absorption near the edge is uncertain. Where that absorption is strong, the index is uncertain too, even at long wavelengths. In a magnet one shift for all transitions is crude, and those within an ion's own shell, which colour many such crystals, are missing.", "If this gap lies between the filled and the empty d levels of Co, HSE06 may overstate it, since in pyrite it sets such levels over 1 eV farther apart than GW does (Zhang and Jiang, 2021, Front. Chem. 9, 747972). The onsets would then be too high, and the index too low."]}, "run_times": {"this_property": ["HSE06 single point with band energies (32 atoms, 32 k-points, bands at 4 k-points, spin-polarised): 2.2 min on 16 vCPUs (Intel Xeon).", "r²SCAN+U single point with independent-particle optics (32 atoms, 168 k-points, 84-point k-mesh for the optics, 236 bands, k·p interpolation between the k-points, spin-polarised): 6.6 min on 16 vCPUs (Intel Xeon).", "r²SCAN+U single point with independent-particle optics, with its SCF unconverged (32 atoms, 168 k-points, 1 k-point for the optics, 78 empty bands, spin-polarised): 5.1 min on 16 vCPUs (AMD EPYC).", "r²SCAN+U single point with independent-particle optics (32 atoms, 168 k-points, 1 k-point for the optics, 78 empty bands, spin-polarised): 13 min on 32 vCPUs (Intel Xeon).", "Together these used 10 vCPU-hours."]}}